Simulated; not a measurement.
{"formula": "Cu2NiSbS4", "space_group": "I-42m", "property": "magnetic ordering temperature, exchange couplings and magnons", "method": {"name": "r²SCAN linear response, with a classical Monte Carlo", "program": "The DFT code and UppASD 6.0.2"}, "notes": ["The spins are turned slightly, with all the electrons free to relax, and the energy is mapped on E = −Σ J e·e over pairs of unit vectors, so a positive J favours parallel spins.", "The model leaves out anisotropy, which can hold a collinear order against a small gain.", "The Curie–Weiss temperature is much rougher than an ordering temperature, and can have the wrong sign where couplings compete.", "A coupling's neighbours are the number of such pairs that an atom of its first site has, on average.", "The values leave out spin–orbit coupling.", "The remaining notes are on the crystal's structure and ground state.", "Without a U, r²SCAN can turn an insulating sulfide or selenide with moments into a metal, as r²SCAN did GaV₄S₈ in our tests, though most such metals had no gap in HSE06 either.", "r²SCAN can give a metal moments that are too large, or that the real one lacks, and can choose the wrong order."], "caution": "Some of these results are doubtful; see the notes after them.", "structure": {"cell": {"a": 5.461, "c": 10.321}, "sites": [["Cu", "4d", 0, 0.5, 0.25], ["Ni", "2a", 0, 0, 0], ["Sb", "2b", 0, 0, 0.5], ["S", "8i", 0.2289, 0.2289, 0.1302]], "relaxed_in": "r²SCAN", "starting_structure": "a calculated one from the Alexandria database"}, "values": {"neel_temperature_K": null, "mean_field_temperature_K": null, "curie_weiss_temperature_K": -88, "model_keeps_the_order": false, "magnon_bandwidth_meV": null, "mean_spins_with_what_they_induce_μB": {"Ni": 1.12}, "chief_couplings": [{"pair": "Ni–Ni", "distance_Å": 5.46, "neighbours": 4, "spins": "opposed", "J_meV": -0.96}, {"pair": "Ni–Ni", "distance_Å": 6.45, "neighbours": 4, "spins": "opposed", "J_meV": -1.58}, {"pair": "Ni–Ni", "distance_Å": 6.45, "neighbours": 4, "spins": "parallel", "J_meV": -1.03}, {"pair": "Ni–Ni", "distance_Å": 7.72, "neighbours": 2, "spins": "parallel", "J_meV": -2.24}, {"pair": "Ni–Ni", "distance_Å": 7.72, "neighbours": 2, "spins": "parallel", "J_meV": -0.57}, {"pair": "Ni–Ni", "distance_Å": 10.06, "neighbours": 8, "spins": "opposed", "J_meV": -0.22}, {"pair": "Ni–Ni", "distance_Å": 10.06, "neighbours": 8, "spins": "parallel", "J_meV": -0.02}, {"pair": "Ni–Ni", "distance_Å": 12.21, "neighbours": 4, "spins": "opposed", "J_meV": -0.46}, {"pair": "Ni–Ni", "distance_Å": 12.21, "neighbours": 4, "spins": "opposed", "J_meV": -0.33}, {"pair": "Ni–Ni", "distance_Å": 12.68, "neighbours": 4, "spins": "opposed", "J_meV": -0.39}, {"pair": "Ni–Ni", "distance_Å": 12.68, "neighbours": 4, "spins": "parallel", "J_meV": 0.14}, {"pair": "Ni–Ni", "distance_Å": 15.45, "neighbours": 2, "spins": "parallel", "J_meV": 0.48}, {"pair": "Ni–Ni", "distance_Å": 15.45, "neighbours": 2, "spins": "parallel", "J_meV": 0.13}]}, "ground_state": {"method": "r²SCAN", "program": "dft", "energy_above_hull_meV_per_atom": 95, "magnetic_order": "antiferromagnetic"}, "notes_on_the_results": {"notes": ["In this calculation it is a metal.", "All of one atom's couplings add up to: Ni +9.79 meV. In such a sum each counts as positive where it favours this order. The model fades them out between 12 and 24 Å, and each sum is of the faded ones, though the chief couplings are given whole. Couplings that aren't listed change these sums markedly. Pairs that the crystal's symmetry relates have different couplings in this order, which no Heisenberg model on a rigid lattice would give. One cause may be that the order strains the cell, so that the pairs' lengths differ from those listed by up to 0.02 Å. The couplings are therefore averaged, and then add up to: Ni +3.50 meV. In the model, parallel spins lie 13 meV per spin above this order, with the structure held.", "Cooled in UppASD, the model ends in a spiral or canted state, 2.5 meV per spin below this order. That gain is 59.2% of the cooled state's energy. In that state the Ni–Ni pairs at 6.45 Å that are parallel in this order have a mean cosine of −0.38, and the Ni–Ni pairs at 7.72 Å that are parallel in this order have a mean cosine of −0.71. That is for the averaged couplings. With those that were calculated, a small turn lowers this order's energy markedly, so a canted state or another order may lie lower.", "In a classical Monte Carlo (UppASD) the cooled state orders at 20 K, against 33 K in mean field. Since that state isn't the collinear order that was calculated, neither of its temperatures is given as a value. Couplings from small turns may not hold so far from the calculated order, so they suggest only that turning some spins would lower it. Moments this small change their size as they turn, which the model leaves out, so the temperatures may be wrong by a factor of two or more.", "The response is on a k-mesh of 384 points, with a smearing of 0.1 eV.", "A metal's distant couplings converge slowly. In our test on 142 metals of up to 16 atoms, by the force theorem, a k-mesh 1.5 times as fine, with the couplings faded out by 36 Å, changed the mean-field temperature by a median 1%. It changed those stiffnesses and magnon speeds that we would give as values by a median 3%, and one in ten by over 14%, and it reversed the order's stability against small turns in 9 of the metals."]}, "run_times": {"this_property": ["r²SCAN single point (16 atoms, 60 k-points, spin-polarised, light settings): 30 s on 4 vCPUs (AMD EPYC).", "r²SCAN single point with exchange couplings (16 atoms, 384 k-points, spin-polarised): 14 min on 16 vCPUs (Intel Xeon).", "UppASD, classical Heisenberg Monte Carlo temperature scan with the model's ground state (2 spins and 360 couplings per cell, supercells of some thousands of spins): 4.5 min on 2 vCPUs (AMD EPYC).", "Together these used 3.9 vCPU-hours."]}}